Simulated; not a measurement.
{"formula": "Pt3In7", "space_group": "Im-3m", "property": "electric field gradients and quadrupole couplings", "method": {"name": "r²SCAN", "program": "dft", "known_error": "In our tests on 74 crystals, 83 quadrupole couplings of various elements lay typically 10% from the measured ones, and within 25% four times in five, though small ones can be far off."}, "notes": ["The gradients are for atoms at rest. Vzz is the tensor's principal value of largest size. A coupling is the size of eQVzz/h, for the isotope's tabulated quadrupole moment Q (Stone, IAEA, INDC(NDS)-0833, 2021). A site's number counts its element's sites in the structure's order.", "Spin–orbit coupling is left out, which can move the gradients at and beside Pt and In. In our tests it moved some heavy elements' by next to nothing, and Bi's in Bi₂Se₃ by over half."], "caution": "Some of these results are doubtful; see the notes after them.", "structure": {"cell": {"a": 9.506}, "sites": [["Pt", "12e", 0.3455, 0, 0], ["In", "12d", 0.25, 0, 0.5], ["In", "16f", 0.1626, 0.1626, 0.1626]], "relaxed_in": "r²SCAN", "starting_structure": "a measured one from the Crystallography Open Database"}, "values": {"sites": {"Pt": {"Vzz_1e21_V_per_m2": null}, "In1": {"Vzz_1e21_V_per_m2": -22.9, "asymmetry": 0.0, "Vzz_axis": "along ⟨100⟩", "isotope": "115In", "quadrupole_coupling_size_MHz": 427, "highest_NQR_line_MHz": 71.2}, "In2": {"Vzz_1e21_V_per_m2": 3.09, "asymmetry": 0.0, "Vzz_axis": "along ⟨111⟩ (towards a neighbouring In)", "isotope": "115In", "quadrupole_coupling_size_MHz": 57.7, "highest_NQR_line_MHz": 9.62}}}, "ground_state": {"method": "r²SCAN", "program": "dft", "energy_above_hull_meV_per_atom": 11, "magnetic_order": "none"}, "notes_on_the_results": {"notes": ["In 10²¹ V/m², Vzz comes out as −8.43 (asymmetry 0.00) at Pt. That isn't given as a value, since it's what is left of large parts that cancel, on which our codes have disagreed.", "At In2, a coarser mesh of k-points changes the gradient by 8%.", "By Löwdin's projections, In1's p orbital along the axis of Vzz holds 0.82 electrons, and the two across it 0.50 each on average; In2's p orbital along the axis of Vzz holds 0.65 electrons, and the two across it 0.70 each on average. These counts move charge from anions to cations, so they compare only between sites with like neighbours, and to about 0.03 electron. They can explain a change of tens of percent in a gradient, but no smaller one."]}, "run_times": {"this_property": ["r²SCAN single point with electric field gradients (20 atoms, 8×8×8 k-mesh): 6 s on 16 vCPUs (AMD EPYC).", "r²SCAN single point with electric field gradients (20 atoms, 6×6×6 k-mesh): 19 s on 4 vCPUs (AMD EPYC).", "r²SCAN single point (20 atoms, 6×6×6 k-mesh): 29 s on 4 vCPUs (AMD EPYC).", "Together these used 4.8 vCPU-minutes."]}}